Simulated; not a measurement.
{"series": "dissociative adsorption, as the reaction changes (crystal: Si; face: (001)-2×1; cover of the other sites: H; a guest atom: with one Sb atom just under the site; at the two atoms of one dimer (bare Si and bare Si))", "what_changes": "the reaction", "about": "These values are gathered from the members' own records, and the series may have further members that aren't given here. A pair of members is compared in the methods that have both. The methods disagree on it if two put it in opposite orders, each by more than any stated margin, and it's otherwise too close to tell if one is within that margin. Signs are counted likewise. A percentage is null where the mean size is within the margin. Agreement between methods doesn't show that they're right.", "quantities": [{"quantity": "the barrier from the lowest earlier minimum on the surface to the saddle, in eV"}, {"quantity": "the largest rise on the whole way from the reactants to the products, any desorption included, in eV"}, {"quantity": "the saddle's energy from the gas, in eV"}, {"quantity": "the adsorption energy, in eV", "methods_and_checks": ["Plane-wave PAW DFT on slabs in the DFT code, with no zero-point terms. A learned potential proposed the structures, r²SCAN+rVV10 converged them, and any other method is a single point on those. This sort of step missed our check against measurements. Against 3 measured activation energies of hydrides' and HCl's sticking on Si(001) and Ge(001), with zero-point terms added and the lowest of our mechanisms for each, r²SCAN+rVV10 was off by 0.33 eV on average (98% of their mean size), and too low in each. On the same structures the error was 0.26 eV (77%) in HSE06-D3(BJ), 0.21 eV (62%) in rev-vdW-DF2, 0.19 eV (57%) in RPBE. An apparent activation energy of sticking is only a rough measure of the saddle's energy from the gas. RPBE has no dispersion term, so can put a state that dispersion binds, as it does a large adsorbed molecule, far too high. The methods' agreement is therefore also counted without it."], "members": [{"member": "B₂H₆(g) → BH₃* + BH₃(g)", "note": "Its own record lists a doubt. ", "r²SCAN+rVV10": -0.21, "HSE06-D3(BJ)": -0.31, "rev-vdW-DF2": -0.25, "RPBE": 0.17}, {"member": "Ge₂H₆(g) → GeH₃* + GeH₃*", "r²SCAN+rVV10": -0.41, "HSE06-D3(BJ)": -0.64, "rev-vdW-DF2": -0.42, "RPBE": 0.36}, {"member": "SiHCl₃(g) → SiHCl₂* + Cl*", "note": "Its own record lists a doubt.", "r²SCAN+rVV10": -0.37, "HSE06-D3(BJ)": -0.57, "rev-vdW-DF2": -0.39, "RPBE": 0.26}, {"member": "SiH₂Cl₂(g) → SiH₂Cl* + Cl*", "r²SCAN+rVV10": -0.37, "HSE06-D3(BJ)": -0.55, "rev-vdW-DF2": -0.38, "RPBE": 0.25}, {"member": "Si₂H₆(g) → SiH₃* + SiH₃*", "note": "Its own record lists a doubt.", "r²SCAN+rVV10": -0.41, "HSE06-D3(BJ)": -0.65, "rev-vdW-DF2": -0.43, "RPBE": 0.37}], "agreement": {"margin": 0.03, "all methods but RPBE": {"on_each_member's_sign": {"agree": 5, "disagree": 0}, "on_each_pair's_order": {"agree": 7, "disagree": 0, "too_close_to_tell": 3}}, "all methods": {"on_each_member's_sign": {"agree": 0, "disagree": 5}, "on_each_pair's_order": {"agree": 0, "disagree": 8, "too_close_to_tell": 2}}, "HSE06-D3(BJ) against r²SCAN+rVV10": {"on_each_member's_sign": {"agree": 5, "disagree": 0}, "on_each_pair's_order": {"agree": 8, "disagree": 0, "too_close_to_tell": 2}, "mean_difference": -0.19, "mean_absolute_difference_as_percent_of_the_mean_size": 53.7, "mean_absolute_difference_in_changes_between_members_as_percent_of_their_mean_size": 75.0}, "rev-vdW-DF2 against r²SCAN+rVV10": {"on_each_member's_sign": {"agree": 5, "disagree": 0}, "on_each_pair's_order": {"agree": 7, "disagree": 0, "too_close_to_tell": 3}, "mean_difference": -0.02, "mean_absolute_difference_as_percent_of_the_mean_size": 5.6, "mean_absolute_difference_in_changes_between_members_as_percent_of_their_mean_size": 15.9}, "RPBE against r²SCAN+rVV10": {"on_each_member's_sign": {"agree": 0, "disagree": 5}, "on_each_pair's_order": {"agree": 0, "disagree": 8, "too_close_to_tell": 2}, "mean_difference": 0.636, "mean_absolute_difference_as_percent_of_the_mean_size": 179.7, "mean_absolute_difference_in_changes_between_members_as_percent_of_their_mean_size": 215.9}}}, {"quantity": "the reaction energy, in eV", "methods_and_checks": ["Plane-wave PAW DFT on slabs in the DFT code, with no zero-point terms. A learned potential proposed the structures, r²SCAN+rVV10 converged them, and any other method is a single point on those. This sort of step missed our check against measurements. Against 3 measured activation energies of hydrides' and HCl's sticking on Si(001) and Ge(001), with zero-point terms added and the lowest of our mechanisms for each, r²SCAN+rVV10 was off by 0.33 eV on average (98% of their mean size), and too low in each. On the same structures the error was 0.26 eV (77%) in HSE06-D3(BJ), 0.21 eV (62%) in rev-vdW-DF2, 0.19 eV (57%) in RPBE. An apparent activation energy of sticking is only a rough measure of the saddle's energy from the gas. RPBE has no dispersion term, so can put a state that dispersion binds, as it does a large adsorbed molecule, far too high. The methods' agreement is therefore also counted without it."], "members": [{"member": "B₂H₆(g) → BH₃* + BH₃(g)", "note": "Its own record lists a doubt. ", "r²SCAN+rVV10": 0.58, "HSE06-D3(BJ)": 0.6, "rev-vdW-DF2": 0.58, "RPBE": 0.73}, {"member": "Ge₂H₆(g) → GeH₃* + GeH₃*", "r²SCAN+rVV10": -1.7, "HSE06-D3(BJ)": -1.8, "rev-vdW-DF2": -1.63, "RPBE": -0.98}, {"member": "SiHCl₃(g) → SiHCl₂* + Cl*", "note": "Its own record lists a doubt.", "r²SCAN+rVV10": -1.51, "HSE06-D3(BJ)": -1.62, "rev-vdW-DF2": -1.48, "RPBE": -0.7}, {"member": "SiH₂Cl₂(g) → SiH₂Cl* + Cl*", "r²SCAN+rVV10": -1.48, "HSE06-D3(BJ)": -1.57, "rev-vdW-DF2": -1.44, "RPBE": -0.76}, {"member": "Si₂H₆(g) → SiH₃* + SiH₃*", "note": "Its own record lists a doubt.", "r²SCAN+rVV10": -1.72, "HSE06-D3(BJ)": -1.81, "rev-vdW-DF2": -1.65, "RPBE": -1.02}], "agreement": {"margin": 0.03, "all methods but RPBE": {"on_each_member's_sign": {"agree": 5, "disagree": 0}, "on_each_pair's_order": {"agree": 8, "disagree": 0, "too_close_to_tell": 2}}, "all methods": {"on_each_member's_sign": {"agree": 5, "disagree": 0}, "on_each_pair's_order": {"agree": 8, "disagree": 1, "too_close_to_tell": 1}}, "HSE06-D3(BJ) against r²SCAN+rVV10": {"on_each_member's_sign": {"agree": 5, "disagree": 0}, "on_each_pair's_order": {"agree": 8, "disagree": 0, "too_close_to_tell": 2}, "mean_difference": -0.074, "mean_absolute_difference_as_percent_of_the_mean_size": 5.9, "mean_absolute_difference_in_changes_between_members_as_percent_of_their_mean_size": 5.6}, "rev-vdW-DF2 against r²SCAN+rVV10": {"on_each_member's_sign": {"agree": 5, "disagree": 0}, "on_each_pair's_order": {"agree": 8, "disagree": 0, "too_close_to_tell": 2}, "mean_difference": 0.042, "mean_absolute_difference_as_percent_of_the_mean_size": 3.0, "mean_absolute_difference_in_changes_between_members_as_percent_of_their_mean_size": 3.7}, "RPBE against r²SCAN+rVV10": {"on_each_member's_sign": {"agree": 5, "disagree": 0}, "on_each_pair's_order": {"agree": 8, "disagree": 0, "too_close_to_tell": 2}, "mean_difference": 0.62, "mean_absolute_difference_as_percent_of_the_mean_size": 44.3, "mean_absolute_difference_in_changes_between_members_as_percent_of_their_mean_size": 27.8}}}]}